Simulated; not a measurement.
{"formula": "C11H14O8", "space_group": "P2_1", "property": "refractive index and optical absorption", "method": {"name": "r²SCAN+rVV10 by independent particles, moved to HSE06's gap, without excitons, local fields, phonons or spin–orbit coupling", "program": "dft", "known_error": "In our tests on three crystals of molecules or rare-gas atoms the refractive index was 6 to 9% too high, partly because their relaxed cells are denser than the measured ones."}, "notes": ["The onsets rest on HSE06's gap, which is too narrow in such crystals, and leave out excitons, which lower a real edge and so take back much of that error, or reverse it. In our two tests, that gap lay 0.3 and 0.4 eV above the measured edge of absorption.", "Coordinates of k are in the reciprocal axes of the conventional cell.", "The remaining notes are on the crystal's structure and ground state.", "In a crystal of molecules, the gap in r²SCAN+rVV10 was typically 35 to 45% narrower than by G₀W₀ in our tests."], "values": {"refractive_index_at_long_wavelengths": 1.55, "electronic_permittivity": 2.41, "refractive_index_at_589_nm": 1.56, "refractive_index_at_589_nm_by_polarisation": {"at 39° from c": 1.52, "at 29° from a": 1.55, "along b": 1.61}, "birefringence_at_long_wavelengths": 0.085, "birefringence_at_589_nm": 0.091, "abbe_number": 62, "onset_of_direct_absorption_at_1_per_μm_eV": 5.93, "onset_above_band_gap_eV": 0.09, "onset_of_direct_absorption_at_10_per_μm_eV": 6.78, "direct_absorption_at_589_nm_per_μm": 0, "efficiency_of_an_ideal_solar_cell_0.5_μm_thick_by_direct_absorption_percent": 0.0}, "structure": {"cell": {"a": 7.855, "b": 9.958, "c": 7.934, "beta": 100.14}, "sites": [["C", "2a", 0.0206, 0, 0.1036], ["C", "2a", 0.0403, 0.2703, 0.5152], ["C", "2a", 0.1651, 0.7663, 0.3013], ["C", "2a", 0.2247, 0.3929, 0.0496], ["C", "2a", 0.2163, 0.9905, 0.1491], ["C", "2a", 0.2873, 0.8531, 0.2171], ["C", "2a", 0.2967, 0.0073, 0.9859], ["C", "2a", 0.3396, 0.7847, 0.0627], ["C", "2a", 0.4256, 0.053, 0.5622], ["C", "2a", 0.4081, 0.5945, 0.6782], ["C", "2a", 0.4348, 0.032, 0.3763], ["H", "2a", 0.0235, 0.6948, 0.573], ["H", "2a", 0.0972, 0.3476, 0.4459], ["H", "2a", 0.1369, 0.2233, 0.6127], ["H", "2a", 0.2495, 0.3081, 0.1364], ["H", "2a", 0.2707, 0.4867, 0.1114], ["H", "2a", 0.2366, 0.7215, -0.0044], ["H", "2a", 0.2816, 0.3752, 0.9361], ["H", "2a", 0.3095, 0.0063, 0.5924], ["H", "2a", 0.2906, 0.5509, 0.605], ["H", "2a", 0.4242, 0.1601, 0.5904], ["H", "2a", 0.4077, 0.577, 0.8137], ["H", "2a", 0.407, 0.7026, 0.6547], ["H", "2a", 0.4596, 0.7286, 0.0967], ["H", "2a", 0.4608, 0.5088, 0.3586], ["O", "2a", 0.0382, 0.3992, 1.0001], ["O", "2a", 0.0649, 0.5858, 0.8448], ["O", "2a", 0.0845, 0.8403, 0.4022], ["O", "2a", 0.1473, 0.6466, 0.2792], ["O", "2a", 0.2785, 0.0839, 0.2753], ["O", "2a", 0.2995, 0.1092, 0.9056], ["O", "2a", 0.3698, 0.8924, 0.9478], ["O", "2a", 0.4342, 0.8894, 0.3393]], "relaxed_in": "r²SCAN+rVV10", "starting_structure": "a measured one from the Crystallography Open Database"}, "ground_state": {"method": "r²SCAN+rVV10", "program": "dft", "energy_above_hull_meV_per_atom": 244, "magnetic_order": "none"}, "notes_on_the_results": {"notes": ["Every transition is moved up by 1.31 eV, which makes the least direct gap 5.85 eV, as in HSE06. That is also its band gap, to within 0.02 eV.", "The transition across r²SCAN+rVV10's least direct gap, at the zone-boundary point k = (0.5, 0, −0.5), is weak: its Kane energy 2|p|²/m is 0.05 eV, as a mean over polarisations. That is summed over the 2 transitions within about 0.03 eV of the lowest. The first transition at that point whose mean Kane energy is 1 eV or more lies 2.09 eV higher.", "Some polarisation reaches 1 per μm at 5.91 eV, and at 6.03 eV all of them do, a spread of 0.12 eV. The first polarisation lies at 30° from a and the last at 33° from c, 77° apart.", "Up to 13 eV, the mean ε₂, smoothed by 0.1 eV, has peaks of 0.48 at 6.8 eV, 1.1 at 7.3 eV, 1.3 at 7.9 eV and 1.4 at 9.8 eV.", "The remaining notes are on the crystal's structure and ground state.", "Its volume ends 6% smaller than in the measured structure from which it began. The calculation leaves out thermal and zero-point expansion."]}, "run_times": {"this_property": ["HSE06 single point with band energies (66 atoms, 8 k-points, bands at 4 k-points): 31 s on 16 vCPUs (AMD EPYC).", "r²SCAN+rVV10 single point with independent-particle optics (66 atoms, 36 k-points, 18-point k-mesh for the optics, 259 bands, k·p interpolation between the k-points): 61 s on 16 vCPUs (AMD EPYC).", "r²SCAN+rVV10 single point with independent-particle optics (66 atoms, 36 k-points, 1 k-point for the optics, 105 empty bands): 45 s on 16 vCPUs (AMD EPYC).", "Together these used 37 vCPU-minutes."]}}